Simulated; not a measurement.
{"formula": "EuHg", "space_group": "Pm-3m", "property": "altermagnetism and spin splitting", "method": {"name": "r²SCAN", "program": "dft", "known_error": "Its classing of a given order agreed with a second analysis for all 137 antiferromagnets in our tests, so it is as sure as the calculated order and structure."}, "notes": ["The values leave out spin–orbit coupling.", "The remaining notes are on the crystal's structure and ground state.", "r²SCAN puts Eu's filled 4f levels too high, which narrows the gap of a compound of divalent Eu or closes it, and its volume can be 5% too small.", "r²SCAN can choose the wrong magnetic order in a metal."], "caution": "The crystal's structure or ground state is in some doubt; see the notes after the results.", "structure": {"cell": {"a": 3.859}, "sites": [["Eu", "1a", 0, 0, 0], ["Hg", "1b", 0.5, 0.5, 0.5]], "relaxed_in": "r²SCAN", "starting_structure": "a measured one from the Crystallography Open Database"}, "values": {"is_altermagnet": false, "largest_spin_moment_within_a_sphere_μB": 6.94}, "ground_state": {"method": "r²SCAN", "program": "dft", "energy_above_hull_meV_per_atom": 0, "magnetic_order": "antiferromagnetic"}, "notes_on_the_results": {"notes": ["In the calculated order, spins are opposed in 2/3 of the Eu–Eu pairs at 3.86 Å and in 2/3 at 5.46 Å. The real crystal's pattern can be another.", "It isn't an altermagnet, since a translation takes one spin's atoms to the other's, which makes the two spins' bands the same at every k-point. None of the orders that were searched is one.", "The remaining notes are on the crystal's structure and ground state.", "In its magnetic order, a distortion strains the crystal by up to 1.2%, which is averaged out in the structure that is given.", "Spin–orbit coupling takes the ground state's density of states at the Fermi level from 0.69 to 0.82 per eV per atom."]}}